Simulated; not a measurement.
{"film": "amorphous In–Zn oxide (In:Zn = 2:1)", "defect": "one added H", "series": "Added H atoms in amorphous In–Zn oxide (In:Zn = 2:1), from site to site", "method": "Plane-wave PAW DFT in our DFT code, at the one k-point (¼, ¼, ¼) and at the film's own fixed lattice. r²SCAN found the structures, with the middle of a smooth cutoff at 330 eV in the searches and then at 540 eV. HSE06, DD-PBE0 and HISS are single points at those structures, at 510 eV. DD-PBE0 has 1/ε∞ = 0.246 of exact exchange, by the film's calculated ε∞, and HISS is a double range-separated hybrid. An even number of electrons was relaxed without spin, and then tested for a lower magnetic state in r²SCAN, but in the hybrids only at saddles with a narrow gap. \"HSE06, relaxed\" is no single point, but has each structure converged again in HSE06. At each charge DFT relaxed starting structures about the site, and for a full shell that stayed there a learned potential proposed more. The lowest form at the site was taken, which needn't be the lowest in the cell. Where hops were searched, it then settled, step by step, into any lower minimum that it reaches with its electrons kept, either over less than 0.2 eV or, if that minimum is no hop away, by a way no higher than its lowest hop. Values are for the settled form unless they say otherwise. H was searched throughout one sphere, of radius 3.5 Å about an O, so its forms lie at different places. At +1 it's a hydroxyl. At −1 it was searched as H⁻ on metal, and separately as a hydroxyl beside two electrons that metals trap within 4.2 Å of the H, and a level takes the lower of those in each method unless it says otherwise. That second search mostly began by drawing two metals together as the O between them made way. It had no learned potential, hops or settling, so how fast its form arises is unknown, and charge 0 wasn't started from it. A formation energy has the Fermi level at the conduction edge, counts O from ½O₂ and H from ½H₂ at rest, and has Kumagai and Oba's correction for a charge's images. A level (q/q′) is the Fermi level at which those charges tie. Levels are counted from the same method's conduction edge in the perfect cell, with its atoms at rest, so a negative one is in the gap and a positive one in the band. That edge is at Γ, from a 2×2×2 mesh. Electrons that spread over more than a quarter of the atoms are the band's, and give no value. Atoms' shares and charges, lengths and harmonic wavenumbers are r²SCAN's. A free energy adds the ideal gas and three modes for each atom that comes or goes, and no other change in the film's vibrations or edges. To see whether the glass itself had relaxed, each full shell's form was undone, with any missing O put back in the best of up to 25 holes. A form one hop away wasn't, and may include such a gain. It's the end of one of the lowest few hops, and others may end lower. In, Ga and Zn count as bonded to O within 2.65, 2.35 and 2.5 Å, and to H within 2.45, 2.2 and 2.25. A bond to O is broken or made if it passes that by 0.15 Å on both sides. Coordinates are in Å from the O, the vacant site, the H or the middle of two H.", "film's_making": "The film is modelled by 8 cubic, periodic and stoichiometric cells of 168 atoms, with no surface and no hydrogen of their own. A learned potential cooled each from a melt, at 30 K/ps from 1,900 to 700 K, at no pressure. Most compositions were cooled more slowly, but those like this one then tend to crystallise. r²SCAN relaxed the cells to zero pressure, though a cube keeps a shear stress of about 1 GPa, and aged them: it put a vacancy (neutral, and +2) or a proton at each O, or a hydride beside each metal atom, relaxed, undid that and relaxed again, and kept any form that was over 0.04 eV lower with no O–O or metal–metal bond. A wider search can still find lower ones. A sputtered or ALD film isn't made so, and its structure may differ.", "known_errors": "At 34 sites r²SCAN's search was repeated with twice the effort and another seed. Of their 60 forms, 49 kept their energy within 0.05 eV. Seven came out lower, by up to 0.4 eV (about 30% of r²SCAN's gap), and four higher, by up to 0.75. Forms in five compositions were relaxed again in cells eight times as large, in r²SCAN at the lower cutoff and with no new search. Some bare vacancies then gave their electrons to the band, and fell by 0.4 to 1.5 eV (30% of r²SCAN's gap or more), so the small cell can hold forms that a film wouldn't. They were all three neutral ones whose filled level lay within 0.3 eV of the conduction edge, three of 13 from there to 0.7, and seven of nine at +1 within 0.6, but none of 13 deeper forms. With electrons kept at the defect, 39 levels moved by 0.05 eV (root mean square; 4% of that gap), and 81 formation energies by 0.06, but 20 others, in which more than five atoms move over 0.5 Å, by 0.18 (15%). At the same structures, 16 r²SCAN levels differed in VASP by 0.04 eV, and 40 formation energies by 0.07 (root mean squares; 3 and 5% of the gap). From each method's conduction edge, 29 levels lay on average 0.57 eV higher in r²SCAN than in the RPA with G₀W₀'s edge, and 0.40 higher in HSE06 (19 and 14% of G₀W₀'s gap). DD-PBE0's and HISS's differed from the RPA's by 2 and 5% of it (root mean squares), though their gaps are 17% wider. Those tests were made before the hydroxyl was searched at −1. With about twice the starts its energy stayed within 0.05 eV at 17 of 24 sites, fell at six, by up to 0.3 eV (about 25% of r²SCAN's gap), and rose at one, by 0.4. A site then also starts from the whole cell's other minima, which lowered about one in eight, by a median of 0.3 eV and up to 1.2. Others may be missed by as much. In cells eight times as large, 20 forms with two electrons trapped beside one H were relaxed again too. Five of the nine whose filled level lay over r²SCAN's conduction edge or within 0.3 eV of it gave them to the band, but none of 11 deeper ones. With their electrons kept, their levels moved by 0.05 eV (root mean square; 3% of r²SCAN's gap). With the hydroxyl, 13 r²SCAN levels differed in VASP by 0.02 eV (2% of the gap), and 11 lay on average 0.57 eV over the RPA's, HSE06's 0.36 over, DD-PBE0's 0.04 under and HISS's 0.06 over (19, 12, 1 and 2% of G₀W₀'s gap). The correction for images puts its whole charge at the H, which by a model of two point charges lowers its level by about 0.02 eV.", "lab_check": "We found no measured thermodynamic level or formation energy of this defect in an amorphous film, so those and their trends with composition are unchecked. r²SCAN and HSE06 make H a shallow donor in crystalline ZnO, In₂O₃ and β-Ga₂O₃, as H or muonium is observed to be, while DD-PBE0 and HISS put its (+1/−1) level 0.3 eV under β-Ga₂O₃'s conduction edge. In dense amorphous InGaZnO₄ each method makes the lowest H⁺ stabler than the lowest H⁻ up to the conduction edge, in all eight cells, and in HSE06 no neutral atom was stable at any of 58 sites, as measured carriers and muons imply. A hydroxyl beside two trapped electrons, which was searched after that check, is stabler than the cell's lowest H⁺ at the edge in one of them in DD-PBE0 and HISS, and in none in r²SCAN or HSE06. With no bar set, H⁻'s filled level there (at the 50 or so sites where it stood out from the valence band) was on average 27% shallower in HSE06 than a measured state that grows with H but may be OH's, and 3 to 6% deeper in HISS and DD-PBE0. Five of hydrogen's harmonic wavenumbers in crystalline ZnO and In₂O₃ were 5.3% from measured ones in r²SCAN (root mean square, with the stretches' anharmonicity taken out), which just misses our bar of 5%. HSE06's gap of amorphous InGaZnO₄ is 21% under measured ones, and DD-PBE0's and HISS's are 8 to 9% over.", "cell": {"atoms": "In48 Zn24 O96", "side_Å": 13.01, "film's_density_g/cm³": 6.48}, "site": "cell 6, site 154, an O that was chosen at random, apart from its cell's others", "cell's_gap_eV": {"r²SCAN": 0.78, "HSE06": 1.84, "DD-PBE0": 2.48, "HISS": 2.74, "HSE06, relaxed": 1.9}, "calculated_static_permittivity_in_the_correction": 14.2, "charges": [{"charge": "+1", "starting_structures": "58, of which 8 went to another place or bonding", "hydrogen_is": "a hydroxyl", "hydrogen": [{"nearest_O_Å": 1.023, "next_O_Å": 1.52, "between_those_O_Å": 2.51, "nearest_O's_metals": "Zn at 2.12 Å (4 O), In at 2.13 Å (5 O), In at 2.25 Å (6 O)", "Bader_charge_e": 0.64}], "from_the_chosen_site_Å": 3.29, "film's_change": {"furthest_move": "Zn by 2.48 Å", "move_over_0.5_Å": "2 Zn", "bonds_broken": "2 Zn–O", "bonds_made": "2 Zn–O"}, "H's_wavenumbers_cm⁻¹": [2585, 1187, 1169], "of_which_the_images'_correction_in_r²SCAN_eV": 0.08, "to_add_for_a_free_energy_eV": {"for its H, against 0.05 bar of H₂": {"100 °C": 0.42}}}, {"charge": "0", "searched_without": "any start from the hydroxyl beside trapped electrons, which with one electron may be a form too, and the lowest", "starting_structures": "2, of which 1 trapped their charge elsewhere in the film and 1 gave electrons to the conduction band", "no_form": "r²SCAN found none here, and the hybrids weren't tried."}, {"charge": "−1", "searched_as": "H⁻ on metal", "starting_structures": "45, of which 18 gave electrons to the conduction band and 1 went to another place or bonding", "hydrogen_is": "H on metal", "hydrogen": [{"nearest_O_Å": 2.499, "its_metals": "In at 1.81 Å (5 O), In at 1.82 Å (5 O)", "Bader_charge_e": -0.43}], "from_the_chosen_site_Å": 0.67, "film's_change": {"furthest_move": "O by 1.92 Å", "move_over_0.5_Å": "3 O and 1 In", "bonds_broken": "2 In–O", "bonds_made": "1 In–O and 1 Zn–O"}, "H's_wavenumbers_cm⁻¹": [1842, 886, 530], "highest_filled_Kohn–Sham_level_with_over_8%_on_H,_where_near_or_over_the_valence_edge_eV": {"HISS": -2.66, "HSE06, relaxed": -1.82}, "of_which_the_images'_correction_in_r²SCAN_eV": 0.08, "to_add_for_a_free_energy_eV": {"for its H, against 0.05 bar of H₂": {"100 °C": 0.32}}}, {"charge": "−1", "searched_as": "a hydroxyl beside two trapped electrons", "starting_structures": "101, of which 82 gave electrons to the conduction band and 3 trapped their charge elsewhere in the film. The structure given was relaxed from a minimum of another search in this cell", "hydrogen_is": "a hydroxyl", "hydrogen": [{"nearest_O_Å": 0.993, "next_O_Å": 1.63, "between_those_O_Å": 2.6, "nearest_O's_metals": "In at 2.18 Å (4 O), In at 2.34 Å (6 O)", "Bader_charge_e": 0.59}], "trapped_electrons": {"of_the_highest_filled_level": "In with 4 O has 17% (and gains 0.59 e), In with 4 O has 13% (and gains 0.40 e)", "closest_of_those_metals": "In–In at 2.89 Å, against 3.61 in the perfect film"}, "from_the_chosen_site_Å": 2.71, "film's_change": {"furthest_move": "O by 1.70 Å", "move_over_0.5_Å": "6 O and 3 In", "bonds_broken": "8 In–O and 1 Zn–O", "bonds_made": "4 In–O and 2 Zn–O"}, "H's_wavenumbers_cm⁻¹": [3096, 1123, 1027], "trapped_electrons'_Kohn–Sham_level_eV": {"r²SCAN": 0.15, "HSE06": -0.29, "DD-PBE0": -0.89, "HISS": -0.69, "HSE06, relaxed": -0.45}, "of_which_the_images'_correction_in_r²SCAN_eV": 0.06, "relaxed_at_+1,_in_r²SCAN_at_the_lower_cutoff": {"over_the_form_given_at_+1_eV": 1.67, "film's_furthest_atom_from_its_first_place_Å": 1.68}}], "stable_charge_at_the_conduction_edge,_before_any_hop": {"r²SCAN": "+1", "HSE06": "+1", "DD-PBE0": "+1", "HISS": "+1", "HSE06, relaxed": "+1"}, "those_methods_agree_on_it": true, "notes": ["At charge +1, the film doesn't go back once the defect is undone, but in r²SCAN stays 0.47 eV over where it began.", "In the first form at −1, the film doesn't go back once the defect is undone, but in r²SCAN stays 0.84 eV over where it began.", "In the second form at −1, in r²SCAN and HSE06, the highest filled level lies over the conduction edge or within 0.3 eV of it, so in a larger cell the band may take its electrons.", "In the second form at −1, the film doesn't go back once the defect is undone, but in r²SCAN stays 0.88 eV over where it began."], "note_on_the_runs": "A run of rough relaxations has up to four, with the time of all and the steps of the longest.", "run_times": ["rough r²SCAN relaxations of a search, in our DFT code, 58 runs (168 to 169 atoms): 49 to 2,479 s each on 4 vCPUs (AMD EPYC, Intel Xeon).", "relaxations with a learned potential, and not DFT, 2 runs (169 atoms): 7 s each on one shared H100.", "rough r²SCAN relaxations of a search, in our DFT code, 3 runs (168 to 169 atoms): 48 to 196 s each on 8 vCPUs (AMD EPYC).", "r²SCAN relaxation and single point, in our DFT code, 7 runs (168 to 169 atoms): 149 to 333 s each on 8 vCPUs (AMD EPYC).", "single points in HSE06, DD-PBE0, HISS, with the search for lower states, in our DFT code, 2 runs (169 atoms): 43 to 52 s each on one H100.", "HSE06 relaxation and single point, in our DFT code, 3 runs (168 to 169 atoms): 20 to 27 s each on one H200.", "r²SCAN force constants by finite differences, in our DFT code, 3 runs (169 atoms): 170 to 452 s each on 8 vCPUs (AMD EPYC).", "single points in HSE06, DD-PBE0, HISS, with the search for lower states, in our DFT code, 2 runs (168 to 169 atoms): 42 to 53 s each on one H200.", "the molecule H₂ in each method, in our DFT code (2 atoms): 141 s on 8 vCPUs (AMD EPYC).", "HSE06 relaxation and single point, in our DFT code (169 atoms): 23 s on one H100.", "single points in r²SCAN, HSE06, DD-PBE0, HISS, with the search for lower states, in our DFT code (168 atoms): 130 s on one H200.", "single points in HSE06, with the search for lower states, in our DFT code (168 atoms): 42 s on one H100."]}